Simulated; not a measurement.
{"formula": "CsUTiTe5", "space_group": "Pmma", "property": "orbital make-up of the electronic states", "method": {"name": "r²SCAN+rVV10, with Löwdin's projections of the states", "program": "our DFT code", "known_error": "In our tests on 61 crystals, our DFT code and VASP agreed within 0.05 eV on a centre and 1 point on a share nine times in ten, but another choice of orbitals often changes a share by 10 to 60% of itself, and typically moves a centre by 0.1 eV, or by 0.3 for an early metal's d and 0.7 for a metal's p."}, "notes": ["Our DFT code projects the states on free atoms' orbitals, made orthogonal by Löwdin's method, and our own script averages over energy, so counts and shares are approximate.", "A shell's centre is the mean energy of the middle 80% of its filled states, over all its element's atoms, and its marks are the means around their 10% and 90% points. Its count includes its share of the bonds, so a formally empty shell has one too.", "Energies are from the Fermi level, and states are counted down to −12 eV, or −17 for Cs 5p, U 6d, Ti 3d, Te 5s and Te 5p. A shell may have gaps between its marks, so its centre is a mean and needn't be a level. Weight in a distant band can pull a mark far out, and the centre too.", "In reality the 5f states of U are much changed by spin–orbit coupling and by correlation, which are left out, so their figures are only a rough guide.", "Densities of states are of both spins, and are converged to about 5%, except beside narrow peaks and in dips. Those at the Fermi level are averaged over about 0.1 eV, so beside a steep edge they take in its tail.", "The empty d shell of Cs isn't projected on, though those of Ca, Sr and Ba are. So the other atoms' figures take in part of that weight, and can read up to about a fifth higher than they would beside one of those three.", "The rest of the states lies in shells that aren't named, such as most elements' outer s, or in no orbital, as between the atoms. Most metals' empty p shells aren't projected on, so their neighbours' counts and shares take in part of that weight.", "The d shell of U is wide enough to take in part of the neighbours' states, so its weight in the filled states and at the Fermi level can be too high.", "These states are calculated without spin–orbit coupling, which would split Cs 5p and Te 5p.", "The remaining notes are on the crystal's structure and ground state.", "A partly filled 5f shell has several states in r²SCAN, and a calculation can end in one that is up to 0.1 eV per atom above the lowest, with another gap and another ranking of the magnetic orders. In our tests, r²SCAN's volumes for metals with moments on uranium ran from 4% too small to 7% too large.", "DFT can miss strong correlation in the 5f bands of uranium, so the real states at the Fermi level may be quite different.", "r²SCAN+rVV10 can give a metal moments that are too large, or that the real one lacks, and can choose the wrong order."], "caution": "The crystal's structure or ground state is in some doubt; see the notes after the results.", "values": {"filled_shells": {"Cs 5p": {"electrons_per_atom": 6.0, "centre_eV": -8.83, "lower_mark_eV": -8.9, "upper_mark_eV": -8.8}, "U 6d": {"electrons_per_atom": 2.6, "centre_eV": null, "lower_mark_eV": null, "upper_mark_eV": -1.3}, "U 5f": {"electrons_per_atom": 3.0, "centre_eV": -0.71, "lower_mark_eV": -2.1, "upper_mark_eV": -0.2}, "Ti 3d": {"electrons_per_atom": 2.8, "centre_eV": -2.29, "lower_mark_eV": -5.4, "upper_mark_eV": -0.5}, "Te 5s": {"electrons_per_atom": 1.8, "centre_eV": -11.03, "lower_mark_eV": -12.0, "upper_mark_eV": -8.2}, "Te 5p": {"electrons_per_atom": 4.4, "centre_eV": -2.56, "lower_mark_eV": -4.4, "upper_mark_eV": -0.9}}, "states_at_the_fermi_level_per_eV_per_atom": 0.29, "mean_states_per_eV_per_atom_in_ranges_from_the_fermi_level": {"−1.5 to 0 eV": 0.72, "−0.3 to 0 eV": 0.42, "0 to 0.3 eV": 0.37, "0 to 1.5 eV": 0.78}, "shares_at_the_fermi_level_percent": {"U 5f": 40, "Te 5p": 38, "Ti 3d": 14, "U 6d": 4, "Te 5s": 2, "the rest": 2}, "states_at_the_fermi_level_per_eV_per_atom_of_its_element": {"U 6d": 0.1, "U 5f": 0.93, "Ti 3d": 0.32, "Te 5s": 0.008, "Te 5p": 0.18}}, "structure": {"cell": {"a": 6.144, "b": 8.395, "c": 10.434}, "sites": [["Cs", "2e", 0.25, 0, 0.2148], ["U", "2f", 0.25, 0.5, 0.6692], ["Ti", "2b", 0, 0.5, 0], ["Te", "2f", 0.25, 0.5, 0.2219], ["Te", "4h", 0, 0.2479, 0.5], ["Te", "4k", 0.25, 0.2576, 0.8917]], "relaxed_in": "r²SCAN+rVV10", "starting_structure": "a calculated one from the Materials Project"}, "ground_state": {"method": "r²SCAN+rVV10", "program": "our DFT code", "energy_above_hull_meV_per_atom": 0, "magnetic_order": "antiferromagnetic", "kind_of_order_is_decided_in_this_method": false}, "notes_on_the_results": {"notes": ["Part of U 6d lies far down, among the s bands, which pull its lower mark down to −11.0 eV, and can pull its centre too, which comes out at −3.80 eV, so neither is given as a value.", "Within 1.5 eV of the Fermi level the density of states, per eV and atom and averaged over about 0.1 eV, is highest (1.49) at +1.05 eV. It stays above half of that from +0.78 to +1.43 eV. Within 1.5 eV of the Fermi level it is lowest (0.29) at the Fermi level.", "The remaining notes are on the crystal's structure and ground state.", "The ground state's moments on uranium are the spins alone, without the orbital moments that spin–orbit coupling brings. The real moments on uranium, and their order, may be quite different, and in many such metals they vanish.", "The magnetic order is undecided, since the lowest states are too close to rank with confidence."]}, "run_times": {"this_property": ["Our DFT code, r²SCAN+rVV10 single point with density of states (32 atoms, 72 k-points, 308-point k-mesh for the density of states, spin-polarised): 6.8 min on 16 vCPUs (AMD EPYC)."]}}